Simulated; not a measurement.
{"formula": "CsBaZnF6", "space_group": "Imma", "property": "electric field gradients and quadrupole couplings", "method": {"name": "r²SCAN", "program": "dft", "known_error": "In our tests on 74 crystals, none a known magnet or with a U, 83 quadrupole couplings lay typically 10% from the measured ones, but small ones can be far off, and in four salts with nearly degenerate d orbitals Fe's Mössbauer splittings were mostly 1.6 to 3 times too large."}, "notes": ["The gradients are for atoms at rest. Vzz is the tensor's principal value of largest size. A coupling is the size of eQVzz/h, for the isotope's tabulated quadrupole moment Q (Stone, IAEA, INDC(NDS)-0833, 2021). A site's number counts its element's sites in the structure's order.", "The gradients are those of the magnetic state, whose order, uneven filling of the orbitals or slight distortion can give a site a gradient or an asymmetry that the structure's symmetry forbids. Where it makes a site's atoms differ, the largest is given. An NQR line leaves out the hyperfine field of that order, which would split it.", "The remaining notes are on the crystal's structure and ground state.", "By the formula's charges, its anions' p bands have holes, which r²SCAN tends to spread too far. A real crystal would probably trap those, on single anions or between two, and so have a wider gap.", "r²SCAN can choose the wrong magnetic order, or give one to a crystal that really has none."], "structure": {"cell": {"a": 7.896, "b": 8.343, "c": 10.281}, "sites": [["Cs", "4e", 0, 0.25, 0.5906], ["Ba", "4a", 0, 0, 0], ["Zn", "4c", 0.25, 0.25, 0.25], ["F", "4e", 0, 0.25, 0.1783], ["F", "4e", 0, 0.25, 0.8658], ["F", "16j", 0.2087, 0.0905, 0.3745]], "relaxed_in": "r²SCAN", "starting_structure": "a calculated one from the Alexandria database"}, "values": {"sites": {"Cs": {"Vzz_1e21_V_per_m2": -11.7, "asymmetry": 0.46, "isotope": "133Cs", "quadrupole_coupling_size_MHz": 0.969, "highest_NQR_line_MHz": 0.203}, "Ba": {"Vzz_1e21_V_per_m2": -12.1, "asymmetry": 0.09, "isotope": "137Ba", "quadrupole_coupling_size_MHz": 69.0, "highest_NQR_line_MHz": 34.6}, "Zn": {"Vzz_1e21_V_per_m2": -8.23, "asymmetry": 0.04, "Vzz_axis": "at 88° to its shortest bond (to F)", "isotope": "67Zn", "quadrupole_coupling_size_MHz": 24.3, "highest_NQR_line_MHz": 7.28}, "F1": {"Vzz_1e21_V_per_m2": 4.83, "asymmetry": 0.4}, "F2": {"Vzz_1e21_V_per_m2": 1.21, "asymmetry": 0.0}, "F3": {"Vzz_1e21_V_per_m2": 16.4, "asymmetry": 0.08}}}, "ground_state": {"method": "r²SCAN", "program": "dft", "energy_above_hull_meV_per_atom": 31, "magnetic_order": "antiferromagnetic"}, "notes_on_the_results": {"notes": ["Among the atoms of Zn, Vzz lies along 2 different directions."]}, "run_times": {"this_property": ["r²SCAN single point with electric field gradients (18 atoms, 5×5×5 k-mesh, spin-polarised): 43 s on 16 vCPUs (Intel Xeon)."]}}